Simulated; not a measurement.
{"formula": "Ca2TiO4", "space_group": "P2_1/c", "property": "refractive index and optical absorption", "method": {"name": "r²SCAN by independent particles, moved to HSE06's gap, without excitons, local fields, phonons or spin–orbit coupling", "program": "dft", "known_error": "In our tests on 54 crystals with direct gaps over 1.2 eV, it missed the refractive index measured below the gap by 3% on average, while Abbe numbers were about a quarter too high, and absorption near the edge was often only half the measured."}, "notes": ["The onsets share the error of HSE06's gap. In our tests on 35 oxides of early transition metals to which it gave over 4 eV, HSE06's gap was always wider than the measured one, mostly an edge of absorption, by 1.0 eV on average.", "Coordinates of k are in the reciprocal axes of the conventional cell.", "The remaining notes are on the crystal's structure and ground state.", "In a wide-gap oxide of Ti, V, Nb, Ta, Mo or W, the gap in r²SCAN is typically 0 to 15% below the measured edge of absorption, by our tests."], "caution": "The crystal's structure or ground state is in some doubt; see the notes after the results.", "values": {"refractive_index_at_long_wavelengths": 1.88, "electronic_permittivity": 3.55, "refractive_index_at_589_nm": 1.92, "refractive_index_at_589_nm_by_polarisation": {"at 9° from c": 1.88, "nearly perpendicular to the bc plane": 1.92, "along b": 1.94}, "birefringence_at_long_wavelengths": 0.055, "birefringence_at_589_nm": 0.059, "abbe_number": 39, "onset_of_direct_absorption_at_1_per_μm_eV": 6.02, "onset_above_band_gap_eV": 0.05, "onset_of_direct_absorption_at_10_per_μm_eV": 6.39, "direct_absorption_at_589_nm_per_μm": 0, "efficiency_of_an_ideal_solar_cell_0.5_μm_thick_by_direct_absorption_percent": 0.0}, "structure": {"cell": {"a": 5.756, "b": 6.976, "c": 10.414, "beta": 115.22}, "sites": [["Ca", "4e", -0.0027, 0.0049, 0.2922], ["Ca", "4e", 0.27, 0.1532, 0.061], ["Ti", "4e", 0.3678, 0.718, 0.0821], ["O", "4e", 0.1402, 0.6552, 0.6331], ["O", "4e", 0.2589, 0.0232, 0.5431], ["O", "4e", 0.2949, 0.2375, 0.2881], ["O", "4e", 0.3093, 0.6528, 0.4198]], "relaxed_in": "r²SCAN", "starting_structure": "a guess, made by putting other elements into another crystal's structure, and relaxing or resizing it with learned potentials"}, "ground_state": {"method": "r²SCAN", "program": "dft", "energy_above_hull_meV_per_atom": 54, "magnetic_order": "none"}, "notes_on_the_results": {"notes": ["Every transition is moved up by 1.22 eV, which makes the least direct gap 6.02 eV, as in HSE06. The band gap in HSE06 is 5.96 eV, and without phonons nothing is absorbed between the two.", "The transition across r²SCAN's least direct gap, at a point near k = (0.05, 0, 0.35), is weak: its Kane energy 2|p|²/m is 0.46 eV, as a mean over polarisations. Several states lie at each end, and the Kane energy is summed over those at one end. The first transition at that point whose mean Kane energy is 1 eV or more lies 0.81 eV higher.", "Some polarisation reaches 1 per μm at 6.02 eV, and at 6.18 eV all of them do, a spread of 0.17 eV. The first polarisation lies along b and the last at 44° from a, 90° apart.", "Up to 13 eV, the mean ε₂, smoothed by 0.1 eV, has a peak of 5.9 at 9.0 eV.", "The remaining notes are on the crystal's structure and ground state.", "The crystal lies 54 meV per atom above another structure of this formula, one built by analogy with a form of Ca₂GeO₄, in space group Pnma."]}, "run_times": {"this_property": ["HSE06 single point with band energies (28 atoms, 18 k-points, bands at 9 k-points): 27 s on 16 vCPUs (AMD EPYC).", "r²SCAN single point with independent-particle optics (28 atoms, 40 k-points, 254 bands, k·p interpolation between the k-points): 2.0 min on 4 vCPUs (Intel Xeon).", "r²SCAN single point with independent-particle optics (28 atoms, 40 k-points, 1 k-point for the optics, 112 empty bands): 44 s on 4 vCPUs (Intel Xeon).", "Together these used 18 vCPU-minutes."]}}